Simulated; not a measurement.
{"formula": "SrCa5Se6", "space_group": "C2/m", "property": "dielectric response", "method": {"name": "r²SCAN perturbation theory for the field, and r²SCAN+rVV10 finite displacements for the vibrations, at 0 K", "program": "dft", "known_error": "In our tests against measurements, in r²SCAN, electronic permittivities of main-group and closed-shell compounds were typically 4% too high (65 crystals), and static ones under 20 were 4% off (85, mostly measured at room temperature)."}, "notes": ["The indices and the reflectance, at normal incidence, hold well below the gap and above the vibrations, and the polarisability is by Clausius and Mossotti's relation.", "Tensors have x along a and y in the plane of a and b, and a Born tensor is that of the atom at its site's listed position, with a row for each direction of the field. An element's sites are numbered in the structure's order.", "The listed frequencies are harmonic, at Γ and transverse, with each degenerate set given once. Stability away from Γ wasn't calculated.", "The remaining notes are on the crystal's structure and ground state.", "The gap in r²SCAN+rVV10 is typically 20 to 30% too narrow, by our tests."], "values": {"static_permittivity": 10.8, "electronic_permittivity": 5.05, "ionic_permittivity": 5.79, "refractive_index": 2.25, "principal_refractive_indices": [2.246, 2.246, 2.246], "birefringence": 0.0, "reflectance_below_the_gap": 0.147, "electronic_polarisability_Å3_per_formula_unit": 43.7, "static_permittivity_tensor": [[10.9, 0, 0], [0, 10.8, 0], [0, 0, 10.9]], "electronic_permittivity_tensor": [[5.05, 0, 0], [0, 5.05, 0], [0, 0, 5.04]], "born_charges_e": [{"site": "Sr", "mean": 2.36, "tensor": [[2.36, 0, 0], [0, 2.37, 0], [0, 0, 2.34]]}, {"site": "Ca1", "mean": 2.32, "tensor": [[2.29, 0, -0.04], [0, 2.39, 0], [-0.03, 0, 2.29]]}, {"site": "Ca2", "mean": 2.34, "tensor": [[2.31, 0, 0], [0, 2.3, 0], [0, 0, 2.4]]}, {"site": "Ca3", "mean": 2.32, "tensor": [[2.37, 0, 0.02], [0, 2.32, 0], [0.01, 0, 2.29]]}, {"site": "Se1", "mean": -2.34, "tensor": [[-2.33, 0, -0.02], [0, -2.34, 0], [-0.02, 0, -2.34]]}, {"site": "Se2", "mean": -2.33, "tensor": [[-2.34, 0.01, 0.01], [0.01, -2.33, 0.02], [0.01, 0.02, -2.33]]}], "infrared_active_frequencies_cm-1": [102, 105, 105, 115, 131, 140, 143, 147, 153, 158, 175, 176, 179, 180, 191, 198, 208, 248], "permittivity_that_each_adds": [0.09, 0.08, 0.06, 0.0, 0.02, 0.07, 0.04, 0.0, 0.03, 0.26, 1.45, 1.57, 1.59, 0.0, 0.03, 0.32, 0.17, 0.02], "other_optical_frequencies_cm-1": [113, 114, 114, 117, 122, 127, 143, 148, 161, 163, 173, 185, 186, 208, 211], "highest_polar_longitudinal_frequency_cm-1": 264}, "structure": {"cell": {"a": 7.308, "b": 12.658, "c": 7.307, "beta": 109.48}, "sites": [["Sr", "2a", 0, 0, 0], ["Ca", "2d", 0, 0.5, 0.5], ["Ca", "4g", 0, 0.333, 0], ["Ca", "4h", 0, 0.1658, 0.5], ["Se", "4i", 0.256, 0, 0.7452], ["Se", "8j", 0.2447, 0.3295, 0.7458]], "relaxed_in": "r²SCAN+rVV10", "starting_structure": "a calculated one from the Alexandria database"}, "ground_state": {"method": "r²SCAN+rVV10", "program": "dft", "energy_above_hull_meV_per_atom": 8, "magnetic_order": "none"}, "notes_on_the_results": {"notes": ["Of the 5.79 that the ions add to the mean permittivity, 1.59 comes from the vibration at 179 cm⁻¹ (kinetic energy 63% Ca and 33% Se), 1.57 from that at 176 cm⁻¹ (71% Ca and 29% Se) and 1.45 from that at 175 cm⁻¹ (65% Ca and 32% Se). The lowest vibration that adds 0.1 or more is at 158 cm⁻¹ (63% Ca, 23% Se and 15% Sr), and adds 0.26. The polar vibrations' mean frequency, weighted by what each adds and taken over inverse squares, is 173 cm⁻¹.", "The lowest optical vibration's kinetic energy is 53% Se and 40% Sr, and the highest one's 95% Ca.", "The structure's symmetry forbids piezoelectricity."]}, "run_times": {"this_property": ["r²SCAN+rVV10 finite-difference Γ-point phonons with their ground state (12 atoms, 36 k-points): 65 s on 16 vCPUs (AMD EPYC).", "r²SCAN DFPT permittivity and Born charges with their ground state (12 atoms, 36 k-points, further k-points of its own for the field's response): 31 s on 16 vCPUs (AMD EPYC).", "Together these used 26 vCPU-minutes."]}}